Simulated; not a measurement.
{"formula": "SrCu2SiS4", "space_group": "I222", "property": "elastic stiffness", "method": {"name": "r²SCAN, from the stresses under small strains with the atoms relaxed, at 0 K", "program": "dft", "known_error": "In our tests of r²SCAN on semiconductors and insulators without moments, the bulk modulus was typically 6% from the measured one (167 crystals), and the shear modulus 4%, mostly too high (57)."}, "notes": ["The remaining notes are on the crystal's structure and ground state.", "r²SCAN puts Cu's and Ag's filled d levels too high, so such a compound's gap is typically 0.6 to 1.1 eV too narrow, and can close."], "caution": "Some of these results are doubtful; see the notes after them.", "structure": {"cell": {"a": 6.17, "b": 6.789, "c": 7.741}, "sites": [["Sr", "2a", 0, 0, 0], ["Cu", "4j", 0, 0.5, 0.179], ["Si", "2c", 0, 0, 0.5], ["S", "8k", 0.2008, 0.1801, 0.34]], "relaxed_in": "r²SCAN", "starting_structure": "a calculated one from the Alexandria database"}, "values": {"bulk_modulus_GPa": null, "shear_modulus_GPa": null, "young_modulus_GPa": null, "poisson_ratio": null, "elastically_stable": null, "elastic_constants_GPa": null, "density_g_per_cm3": 3.8}, "measured": ["Measured on Cu2SrSiS4 (phase not stated): density 3.825 g/cm³ (X-ray density, trigonal).", "Measured on Cu2SrSiS4 (trigonal): density 3.825 g/cm³ (from X-ray cell)."], "ground_state": {"method": "r²SCAN", "program": "dft", "energy_above_hull_meV_per_atom": 39, "magnetic_order": "none"}, "notes_on_the_results": {"notes": ["A strain of about 1% moves atoms by up to 0.46 Å, and that cell ends about 9 meV per atom below the relaxed crystal. So the crystal is unstable, or only a small barrier keeps it from a lower structure, and there are no reliable elastic constants. Atoms of the site Cu move furthest, one of them roughly along [1−20], under the strain ε₁ = −1%, ε₄ = −1.5% (x along a and y in the plane of a and b).", "A linear fit to the stresses all the same gives, in GPa, C₁₁ = 125, C₁₂ = 42.5, C₁₃ = 37.1, C₂₂ = 50.8, C₂₃ = 32.6, C₃₃ = 60.9, C₄₄ = −46.8, C₅₅ = 30.6, C₆₆ = 27.3 (atoms relaxed under strains of about 1%, x along a and y in the plane of a and b). By those the crystal would be mechanically unstable, but such a fit can't show that it is. These numbers may be far off, and don't count as results.", "That fit includes the lower structure's stress, so its numbers aren't this crystal's."]}, "run_times": {"this_property": ["r²SCAN relaxation in a fixed cell for the elastic constants, 6 runs (8 atoms, 5×5×5 k-mesh): from 10 s (8 steps) to 21 s (9 steps) on 16 vCPUs (AMD EPYC), summing to 95 s."]}}